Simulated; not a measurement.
{"formula": "CoTe6O13", "space_group": "P-1", "property": "magnetic ordering temperature, exchange couplings and magnons", "method": {"name": "r²SCAN+U (U = 2.3 eV on Co) fit to collinear orders' energies, with a classical Monte Carlo", "program": "The DFT code and UppASD 6.0.2", "known_error": "On oxides and fluorides with a U it was mostly too low, and came within a quarter of the measured ordering temperature for 7 of 9 in our first test but only 1 of 11 in a second, where it gave 0.1 to 2 times the measured one, and it was far too high for a ferromagnetic iodide."}, "notes": ["The couplings are from the energies of collinear orders, with the relaxed crystal held. 18 runs were made, in cells of up to 80 atoms. The k-meshes have 12 to 27 points.", "The magnons are from linear spin-wave theory without anisotropy.", "The Curie–Weiss temperature is much rougher than an ordering temperature, and can have the wrong sign where couplings compete.", "A coupling's neighbours are the number of such pairs that an atom of its first site has, on average.", "With the same couplings, quantum spins S would have mean-field and Curie–Weiss temperatures (S + 1)/S times as large as these classical ones.", "With a U the couplings and magnons may still be too strong. Classical spins order too low, which can hide that in the temperature.", "The values leave out spin–orbit coupling.", "The remaining notes are on the crystal's structure and ground state.", "The crystal's structure is within 0.1 Å of space group R-3.", "In our tests on oxides, the gap in r²SCAN with a U missed measured ones by 0.5 eV on average, and was about as often too wide as too narrow.", "r²SCAN+U can choose the wrong magnetic order, or give one to a crystal that really has none.", "With a U, an order of the d orbitals can distort a crystal far more than it really does."], "values": {"neel_temperature_K": 9.0, "mean_field_temperature_K": 13, "curie_weiss_temperature_K": -13, "model_keeps_the_order": true, "magnon_bandwidth_meV": 2.3, "fastest_magnon_speed_km_per_s": 1.6, "slowest_magnon_speed_km_per_s": 0.94, "mean_spins_with_what_they_induce_μB": {"Co": 3.0}, "chief_couplings": [{"pair": "Co–Co", "distance_Å": 6.55, "neighbours": 1, "spins": "opposed", "J_meV": -0.38}, {"pair": "Co–Co", "distance_Å": 6.59, "neighbours": 1, "spins": "opposed", "J_meV": -0.33}, {"pair": "Co–Co", "distance_Å": 6.62, "neighbours": 1, "spins": "opposed", "J_meV": -0.16}, {"pair": "Co–Co", "distance_Å": 6.79, "neighbours": 1, "spins": "opposed", "J_meV": -0.73}, {"pair": "Co–Co", "distance_Å": 6.84, "neighbours": 1, "spins": "opposed", "J_meV": -1.08}, {"pair": "Co–Co", "distance_Å": 6.84, "neighbours": 1, "spins": "opposed", "J_meV": -0.78}]}, "structure": {"cell": {"a": 8.655, "b": 8.704, "c": 8.712, "alpha": 71.67, "beta": 71.95, "gamma": 71.95}, "sites": [["Co", "2i", 0.2429, 0.2452, 0.2425], ["Te", "2i", 0.03, 0.9204, 0.3236], ["Te", "2i", 0.0779, 0.6768, 0.9721], ["Te", "2i", 0.1683, 0.4857, 0.5584], ["Te", "2i", 0.3252, 0.0276, 0.9213], ["Te", "2i", 0.4383, 0.836, 0.5118], ["Te", "2i", 0.4873, 0.5578, 0.1672], ["O", "2i", 0.0468, 0.3805, 0.1331], ["O", "2i", 0.1031, 0.422, 0.3972], ["O", "2i", 0.1117, 0.8754, 0.8018], ["O", "2i", 0.1257, 0.1981, 0.8873], ["O", "2i", 0.1372, 0.0432, 0.3803], ["O", "2i", 0.1975, 0.6992, 0.4466], ["O", "2i", 0.1985, 0.8859, 0.1252], ["O", "2i", 0.2988, 0.5544, 0.804], ["O", "2i", 0.3821, 0.1329, 0.0449], ["O", "2i", 0.3973, 0.1033, 0.4216], ["O", "2i", 0.4134, 0.4118, 0.4122], ["O", "2i", 0.4209, 0.3969, 0.1033], ["O", "2i", 0.448, 0.195, 0.6997]], "relaxed_in": "r²SCAN+U (U = 2.3 eV on Co)", "starting_structure": "a measured one from the Crystallography Open Database"}, "ground_state": {"method": "r²SCAN+U", "program": "dft", "energy_above_hull_meV_per_atom": 6, "magnetic_order": "antiferromagnetic"}, "notes_on_the_results": {"notes": ["They are fitted to E = −Σ J e·e over pairs of unit vectors, so a positive J favours parallel spins. There are 7 couplings, out to 8.7 Å, which take in those of longer bonds. Of the couplings, 1 is too small to tell from none, and taken as none. The fit misses the energies by 0.01 meV per spin, where those energies span 3.5 meV per spin.", "All of one atom's couplings add up to: Co +3.44 meV. In such a sum each counts as positive where it favours this order. In the model, parallel spins lie 3.4 meV per spin above this order, with the structure held.", "In the model this order is stable against every small turn, so no spiral, canting or other order lies lower.", "The remaining notes are on the crystal's structure and ground state.", "The crystal's relaxation began in space group R-3 with 40 atoms in the primitive cell, and didn't keep that symmetry."]}, "run_times": {"this_property": ["r²SCAN+U single point, 18 runs (spin-polarised): from 19 s (40 atoms, 3×3×3 k-mesh) to 54 s (80 atoms, 12 k-points) on 16 vCPUs (AMD EPYC), summing to 13 min.", "UppASD, classical Heisenberg Monte Carlo temperature scan with the model's ground state and spin waves (2 spins and 6 couplings per cell, supercells of some thousands of spins): 19 s on 16 vCPUs (AMD EPYC).", "Together these used 3.5 vCPU-hours."]}}